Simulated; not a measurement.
{"material": "amorphous Nb₀.₇La₀.₃O₂.₂ on 4H-SiC", "family": "amorphous insulators on GaN and silicon carbide", "design": {"channel": "4H-SiC", "host": "Nb", "guest": "La", "share": 0.3, "nitrogen": 0}, "what": "band alignment of amorphous Nb₀.₇La₀.₃O₂.₂ on 4H-SiC(0001)", "method": "The line-up is the mean of 10 stacks in r²SCAN, and the insulator's edges are the median of 6 vibrating cells in dielectric-dependent PBE0. All were quenched with the learned potential PET-MAD. The channel's edges are HSE06's, with spin–orbit coupling. The code is our DFT code, but for the channel's lattice and spin–orbit shift and the permittivity, which are VASP's. The interfaces are abrupt, with no interlayer. A stack has a gap if r²SCAN gives it over 0.3 eV at its one k-point. The others are averaged in, and the barriers are unsound if they are the majority. The optical permittivity is from r²SCAN in VASP.", "check_against_measurements": {"summary": "Barriers for holes were compared with 18 photoemission values from three groups, mostly of simple oxides on GaN. A change of insulator within one group's values was 0.63 eV off, against 1.03 eV for predicting no change, but among the metal oxides alone it was hardly better than predicting no change. Barriers for electrons failed the same check (1.6 eV off, no better than no change), and oxynitrides, the interface's own dipole and the other properties are unchecked.", "properties": {"barrier for holes": {"bar": "missed, with an error in a change of 0.63 eV, where 0.5 was allowed and predicting no change gives 1.03", "least_change_taken_as_resolved": "0.65 eV"}}, "failed": {"barrier for electrons": "an error in a change of 1.63 eV, against a bar of 0.50 and 1.60 for predicting no change"}}, "known_limit": "Against 12 measured cases on GaN and SiC, ten of this method's conduction edges were within about 0.8 eV, as often high as low. MgO's was about 3 eV too low, and that of an oxide of Al and Ti 1.5 eV too high. So a change in the barrier for electrons between insulators was no better than predicting none.", "caveats": ["By our own rule, a cell is partly crystallised if its cations' strongest Bragg peak is over half a perfect crystal's. Glassy ones have 0.15 to 0.4 of it, and some lie between.", "The hybrid's gaps of these glasses can miss those of real films by about 2 eV either way. Silica's is 9.9 eV against a measured 8.9 (Afanas'ev and Stesmans, 2000), and MgO's barriers on GaN are 2.3 eV for holes and 0.1 for electrons, against a measured 1.2 and 2.8 (Supardan and colleagues, 2019)."], "percent_of_stacks_with_a_gap": 100.0, "channel_gap_ev": 3.137, "values": {"electron_barrier_ev": -0.07, "hole_barrier_ev": 2.336, "insulator_gap_ev": 5.403}, "standard_errors_of_sampling": {"electron_barrier_ev": 0.176, "hole_barrier_ev": 0.121, "insulator_gap_ev": 0.225}, "partly_crystallised_but_counted_with_the_rest": {"stacks": "0 of 10", "cells_of_the_glass": "0 of 6"}, "definitions": "The barrier for holes is the channel's valence edge less the insulator's, and that for electrons is the insulator's conduction edge less the channel's. By our own rule, the glass's valence edge passes over one filled level for every 20 anions, which in oxides usually puts it 0.2 to 0.7 eV under the highest, and with nitrogen can put it further. Its conduction edge passes over up to as many empty levels that are spread over fewer than ten atoms.", "run_times": ["r²SCAN and HSE06 on the channel's crystal in our DFT code (8 atoms): 8 s on 16 vCPUs (Intel Xeon).", "melt, quench and vibrations of the glass with PET-MAD, 6 runs (96 atoms): 1,632 to 2,655 s each on 4 vCPUs (AMD EPYC).", "r²SCAN relaxation of the glass in our DFT code, 6 runs (96 atoms): 173 to 681 s each on 16 vCPUs (AMD EPYC, Intel Xeon).", "levels of the glass in our DFT code, once with HSE06 and twice with dielectric-dependent PBE0, 6 runs (96 atoms): 316 to 1,322 s each on 16 vCPUs (AMD EPYC, Intel Xeon).", "melt and quench of the insulator on the channel with PET-MAD, 10 runs (276 atoms): 1,242 to 2,063 s each on 16 vCPUs (AMD EPYC).", "r²SCAN relaxation of the stack in our DFT code, 10 runs (372 atoms): 257 to 844 s each on 16 vCPUs (AMD EPYC, Intel Xeon)."]}